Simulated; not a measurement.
{"formula": "Cs4Au3As", "space_group": "Pmm2", "property": "Bader charges", "method": {"name": "r²SCAN, with Bader's analysis of the density", "program": "our DFT code", "known_error": "In our tests on over 100 crystals, our DFT code's and VASP's mean charges of an element differed by 0.01 e in the median, and by about 0.3 e at most, in perchlorates, where our DFT code's match a calculation with all the electrons."}, "notes": ["Sites are numbered by element in the order of the structure's list, and are given only where an element's atoms differ by 0.05 e or more.", "A Bader charge is not an oxidation state: in a salt it's usually smaller, and in an alloy it also counts how the atoms share the space.", "Our own script averages the atoms' charges, and gives any maximum of the density on a bond between two like atoms of a non-metal or metalloid to those atoms.", "Electrons between the atoms, as in an electride, count as an atom's unless the density has a maximum there.", "The values leave out spin–orbit coupling."], "caution": "The crystal's structure or ground state is in some doubt; see the notes after the results.", "values": {"mean_charges_e": {"Cs": 0.74, "Au": -0.71, "As": -0.81}, "charges_of_unlike_sites_e": {"Au1": -0.75, "Au2": -0.62, "Au3": -0.76}, "mean_basin_volumes_Å3": {"Cs": 41.7, "Au": 39.1, "As": 38.0}}, "structure": {"cell": {"a": 4.736, "b": 5.429, "c": 12.596}, "sites": [["Cs", "1a", 0, 0, 0], ["Cs", "1b", 0, 0.5, 0.497], ["Cs", "1c", 0.5, 0, 0.7079], ["Cs", "1d", 0.5, 0.5, 0.2055], ["Au", "1a", 0, 0, 0.2916], ["Au", "1b", 0, 0.5, 0.8242], ["Au", "1c", 0.5, 0, 0.4162], ["As", "1d", 0.5, 0.5, 0.8894]], "relaxed_in": "r²SCAN", "starting_structure": "a calculated one from the Alexandria database"}, "ground_state": {"method": "r²SCAN", "program": "our DFT code", "energy_above_hull_meV_per_atom": 58, "magnetic_order": "none"}, "notes_on_the_results": {"notes": ["The remaining notes are on the crystal's structure and ground state.", "The ground state's bands, in r²SCAN, touch or overlap only slightly, and that functional can close a real gap.", "Spin–orbit coupling takes the ground state's density of states at the Fermi level from 0.11 to 0.19 per eV per atom."]}, "run_times": {"this_property": ["Our DFT code, r²SCAN single point with Bader charges (8 atoms, 288 k-points): 29 s on 4 vCPUs (AMD EPYC)."]}}